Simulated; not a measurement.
{"material": "amorphous Si₄O₅N₂", "defect": "interstitial Cu", "method": "These results are calculated by density functional theory, in the hybrid HSE06 unless a key names another functional. The film is modelled by 6 periodic cells, with no surface, which were chosen from 32 for a low energy, a wide gap and few dangling bonds. First learned NEP potentials quenched them from the melt at about 4 K/ps and a chosen density, with springs against gas molecules, and the learned PET-MAD-S 1.6 annealed those. r²SCAN then aged each by keeping whichever of over 100 local disturbances lowered it, and r²SCAN+rVV10 relaxed it to zero stress. Plain r²SCAN then relaxed its atoms once more. Each site is a random hollow of a cell. The film only relaxes about the defect, and isn't melted or annealed with it, so an impurity that was there during growth may be bonded otherwise. The search can move the defect by a bond or more, and to another place at each charge. Our plane-wave PAW DFT code relaxed each charge at fixed volume and spin, first in r²SCAN (500 eV) from distorted starts and from the neighbouring charges' structures, and then in HSE06 (450 eV) from the best of those, at the k-point (¼, ¼, ¼), with Γ too for the band edges. Spin–orbit coupling and zero-point motion are left out. Charged cells have Kumagai and Oba's correction, and vertical levels that of Gake et al., both in our own code, with the film's dielectric constants from perturbation theory in r²SCAN, at Γ in one to three of its cells.", "known_error": "In our tests, mostly on vacancies, H and main-group guests in oxides and nitrides, a site's thermodynamic level in HSE06 moved by 0.05 eV in VASP at the same structures (root mean square), by 0.2 in a cell four times as large, and by 0.2 with 60% more starts, which moved a mean of six sites by 0.1. Most hardly moved, and a few by 1 eV or more. Those starts moved HSE06's vertical levels by 0.4 eV, and formation energies in both HSE06 and r²SCAN by 0.2, apart from two sites in Si₃N₄. Where we compared them, HSE06's gaps of such cells lay from about 1.5 eV under measured ones (SiO₂ and AlN) to about 1 over (Nb₂O₅), so whether a level near an edge is in a real film's gap isn't settled.", "check_against_measurements": "We found no measured level of an identified defect in an amorphous nitride. In HSE06, eleven vertical levels in amorphous oxides were 0.9 eV from measured absorption, photoemission and detrapping energies (root mean square), which misses our bar of 0.6, though an absorption also has the attraction that these leave out. The error in a change was 1.2 eV, against 2.1 for predicting none. HSE06's thermodynamic levels in two silicate glasses failed against redox potentials in melts: under 80% of pairs were in order, and changes were worse than predicting none. A melt compensates each charge and these cells don't, and the errors follow the defect's charge, by about 1 eV for each unit.", "warnings": ["Some of these results are doubtful; see the notes after them."], "definitions": "A level is the Fermi level at which two relaxed charges are equal in energy, whatever barrier lies between them. A vertical level keeps the atoms of its first charge, and has no attraction between electron and hole. Each method's edges are its own highest filled and lowest empty levels of the same cell with nothing added. They can be tail states, and they and the film's own traps can lie on the miscoordinated atoms that a fast quench leaves. U is the level at which a charge gains an electron less that at which it loses one. It is given only at sites where every carrier is on or beside the defect, and the spin on the Cu changes in both steps with no bond between anions made or broken, so its mean needn't be the difference of the mean levels. A carrier counts as spread if under about half of it lies in a sphere of 15 atoms' volume. So small a cell can't hold a shallow, hydrogen-like state. A state with no unpaired electron is spin-restricted. Each method has its own state of each charge, which is the lowest that it found, except that one with a spread carrier has to be 0.7 eV lower to count, and one with a carrier trapped elsewhere 0.5 eV. Charges that weren't tried can be lower, as the film itself can trap further carriers. A bond is any contact within 0.45 Å of the covalent radii's sum that no third atom bridges at over 80°. Formation energies have the Fermi level at the method's own valence edge, and exchange atoms with fcc Cu. They leave out what the glass itself gained, where undoing the defect shows a gain. If the Cu held all the change, its formal valence would be the charge. An atom's spin or share is that in its Voronoi cell.", "charges_tried": ["+2", "+1", "0", "−1"], "charges_left_out_as_too_large_for_the_cell": ["+3"], "site": "2 of 6", "place_angstrom": [4.9, 9.37, 10.78], "the_host_cells_atoms_by_number_of_bonds_in_r2scan": {"N": {"3": 20}, "O": {"2": 50}, "Si": {"4": 40}}, "structure_before_relaxing_made_from_the_r2scan_host": {"lattice_angstrom": [[11.634, -0.256, 0.171], [-0.246, 10.845, -0.217], [0.17, -0.221, 11.274]], "positions_angstrom": {"N1": [8.32, 10.47, 7.7], "N2": [6.98, 2.44, 10.48], "N3": [9.08, 9.71, 2.35], "N4": [3.96, 1.21, 9.97], "N5": [8.33, 8.08, 0.65], "N6": [2.62, 1.89, 1.25], "N7": [1.81, 10.09, 5.14], "N8": [1.41, 1.36, 3.61], "N9": [5.89, -0.08, 9.21], "N10": [10.74, 10.32, 4.77], "N11": [5.42, 3.19, 5.36], "N12": [10.48, 3.26, 8.0], "N13": [1.07, 9.55, 2.85], "N14": [8.21, -0.28, 4.99], "N15": [11.22, 9.08, 0.45], "N16": [10.86, 7.43, 2.22], "N17": [5.6, 4.95, 9.58], "N18": [10.18, 1.37, 3.58], "N19": [5.34, 3.08, 8.09], "N20": [-0.11, 7.8, 4.72], "O21": [5.24, 10.31, 4.9], "O22": [11.15, 0.43, 7.83], "O23": [4.52, 2.61, 2.85], "O24": [7.87, 3.74, 8.15], "O25": [1.38, 0.36, 10.49], "O26": [5.9, 7.86, 4.61], "O27": [11.75, 2.07, 5.91], "O28": [9.12, 4.36, 5.88], "O29": [1.71, 5.86, 5.17], "O30": [5.25, 1.02, 0.85], "O31": [6.88, 5.55, 5.53], "O32": [10.81, 0.75, 0.96], "O33": [8.95, 2.41, 1.3], "O34": [11.31, 6.09, 7.1], "O35": [4.63, 5.37, 6.89], "O36": [10.32, 8.5, 7.99], "O37": [0.43, 4.8, 9.52], "O38": [9.09, 1.88, 6.39], "O39": [10.16, 10.27, 9.82], "O40": [7.41, 8.49, 9.22], "O41": [11.44, 5.17, 3.67], "O42": [3.54, 6.33, 0.11], "O43": [1.93, 2.99, 10.53], "O44": [6.6, 1.35, 3.65], "O45": [4.68, 5.6, 4.21], "O46": [3.8, 8.44, 5.98], "O47": [1.3, 2.67, 8.06], "O48": [5.39, 4.92, 1.01], "O49": [9.62, 3.59, 10.44], "O50": [6.78, 3.88, 3.09], "O51": [9.83, 5.87, 9.06], "O52": [6.67, 6.44, 2.63], "O53": [2.02, 3.88, 3.31], "O54": [6.73, 1.18, 6.71], "O55": [2.93, 9.96, 7.92], "O56": [6.09, 7.11, 11.06], "O57": [4.26, 7.54, 2.4], "O58": [2.06, 6.27, 2.49], "O59": [3.76, 0.11, 2.95], "O60": [8.78, 6.82, 6.79], "O61": [7.9, 4.72, 0.89], "O62": [6.95, 9.66, 11.48], "O63": [6.14, 9.01, 7.02], "O64": [4.24, 1.04, 7.07], "O65": [9.13, 6.36, 4.19], "O66": [6.45, 9.67, 2.68], "O67": [0.09, 3.08, 1.82], "O68": [2.95, 4.62, 8.71], "O69": [2.01, 8.18, 0.84], "O70": [1.51, 8.06, 6.86], "Si71": [2.51, 9.27, 6.49], "Si72": [5.29, 8.89, 5.67], "Si73": [1.54, 2.6, 2.43], "Si74": [11.56, 1.11, 4.63], "Si75": [6.72, -0.16, 4.16], "Si76": [0.34, 9.4, 4.43], "Si77": [10.49, 4.37, 9.31], "Si78": [3.0, 7.06, 1.46], "Si79": [7.26, 8.17, 10.78], "Si80": [9.61, -0.23, 3.99], "Si81": [10.37, 1.9, 1.97], "Si82": [0.77, 6.97, 5.93], "Si83": [4.51, 4.57, 8.3], "Si84": [0.61, 8.67, 1.5], "Si85": [8.27, 3.31, 0.14], "Si86": [5.83, 2.75, 3.75], "Si87": [5.39, 4.93, 5.53], "Si88": [6.72, 4.99, 1.93], "Si89": [8.46, 5.8, 5.57], "Si90": [2.5, 1.51, 10.84], "Si91": [2.34, -0.09, 3.72], "Si92": [1.65, 3.8, 9.18], "Si93": [5.25, 5.72, 11.05], "Si94": [8.2, 0.55, 6.51], "Si95": [1.43, 5.33, 3.64], "Si96": [11.58, -0.48, 11.16], "Si97": [4.25, 0.28, 8.54], "Si98": [6.59, 3.53, 9.15], "Si99": [11.54, 2.0, 7.51], "Si100": [5.68, 1.1, 10.53], "Si101": [7.59, 9.44, 1.58], "Si102": [9.94, 10.1, 8.23], "Si103": [10.06, 6.89, 7.78], "Si104": [6.86, 9.72, 8.29], "Si105": [9.06, 3.33, 7.1], "Si106": [5.33, 6.9, 3.45], "Si107": [5.42, 2.12, 6.72], "Si108": [4.08, 1.36, 1.93], "Si109": [10.67, 6.61, 3.7], "Si110": [9.84, 8.48, 1.32], "Cu111": [4.9, 9.37, 10.78]}}, "gap_in_hse06_ev": 5.33, "gap_in_r2scan_ev": 4.35, "levels": [{"charges": "+2/+1", "above_valence_edge_in_hse06_ev": -0.45, "below_conduction_edge_in_hse06_ev": 5.77, "above_valence_edge_in_r2scan_ev": -0.8, "notes_on_hse06": ["Here it lies below the valence edge, so charge +2 is at best metastable."]}, {"charges": "+1/0", "above_valence_edge_in_hse06_ev": 3.14, "below_conduction_edge_in_hse06_ev": 2.19, "above_valence_edge_in_r2scan_ev": 2.33}, {"charges": "0/−1", "above_valence_edge_in_hse06_ev": 1.86, "below_conduction_edge_in_hse06_ev": 3.47, "above_valence_edge_in_r2scan_ev": 1.19}, {"charges": "+1/−1", "above_valence_edge_in_hse06_ev": 2.5, "below_conduction_edge_in_hse06_ev": 2.83, "above_valence_edge_in_r2scan_ev": 1.76}], "vertical_levels": [{"from_charge": "+2", "to_charge": "+1", "above_valence_edge_in_hse06_ev": 0.78, "below_conduction_edge_in_hse06_ev": 4.54}, {"from_charge": "0", "to_charge": "+1", "above_valence_edge_in_hse06_ev": 0.34, "below_conduction_edge_in_hse06_ev": 4.98}, {"from_charge": "0", "to_charge": "−1", "above_valence_edge_in_hse06_ev": 4.04, "below_conduction_edge_in_hse06_ev": 1.28}, {"from_charge": "−1", "to_charge": "0", "above_valence_edge_in_hse06_ev": 0.77, "below_conduction_edge_in_hse06_ev": 4.56}], "u_by_charge_in_hse06_ev": {"+1": 3.58, "0": -1.28}, "states_in_hse06": [{"charge": "+2", "unpaired_electrons": 1, "carriers": "on or beside the defect", "formation_energy_in_r2scan_ev": 1.42, "correction_included_in_hse06_ev": 1.78, "bonds_of_the_added_Cu": "O at 1.92, O at 2.00, O at 2.07, O at 2.12, O at 2.35 Å", "atoms_with_most_spin": [{"atom": "Cu111", "spin": 0.77}], "unpaired_electrons_tried_in_either_method": [1], "starts": {"HSE06": 1, "r²SCAN": 20}, "largest_force_ev_per_angstrom": 0.05, "relaxed_positions_of_atoms_that_moved_over_0.15_angstrom": {"O56": [6.14, 6.9, 11.09], "O57": [4.32, 7.68, 2.34], "O58": [2.16, 6.31, 2.59], "O59": [3.78, 0.04, 2.79], "O62": [6.61, 9.33, 11.74], "Si75": [6.78, -0.12, 4.29], "Si79": [7.22, 8.02, 10.82], "Si93": [5.21, 5.58, 11.07], "Si101": [7.62, 9.3, 1.69], "Cu111": [5.03, 9.6, 12.79]}}, {"charge": "+1", "unpaired_electrons": 0, "carriers": "on or beside the defect", "lowest_of_the_charges_tried_at_fermi_levels": "below 2.50 eV", "formation_energy_in_r2scan_ev": 0.62, "correction_included_in_hse06_ev": 0.52, "bonds_of_the_added_Cu": "O at 1.94, O at 1.95, O at 2.15 Å", "unpaired_electrons_tried_in_either_method": [0, 2], "starts": {"HSE06": 2, "r²SCAN": 16}, "largest_force_ev_per_angstrom": 0.038, "relaxed_positions_of_atoms_that_moved_over_0.15_angstrom": {"Cu111": [4.57, 9.16, 13.51]}}, {"charge": "0", "unpaired_electrons": 1, "carriers": "on or beside the defect", "formation_energy_in_r2scan_ev": 2.94, "bonds_of_the_added_Cu": "O at 2.03, N at 2.14, Si at 2.31 Å", "atoms_with_most_spin": [{"atom": "Si100", "spin": 0.32, "from_the_added_atom_angstrom": 2.3, "bonds": "O at 1.65, N at 1.76, N at 1.91, O at 2.01, Cu at 2.31 Å"}, {"atom": "Cu111", "spin": 0.31}, {"atom": "N4", "spin": 0.13, "from_the_added_atom_angstrom": 2.1, "bonds": "Si at 1.73, Si at 1.74, Si at 1.91, Cu at 2.14 Å"}], "unpaired_electrons_tried_in_either_method": [1], "starts": {"HSE06": 1, "r²SCAN": 24}, "largest_force_ev_per_angstrom": 0.041, "relaxed_positions_of_atoms_that_moved_over_0.15_angstrom": {"N2": [7.54, 2.96, 10.51], "N4": [3.71, 0.42, 10.16], "N5": [8.25, 8.25, 0.6], "N9": [5.83, -0.4, 9.22], "N17": [5.69, 5.08, 9.57], "N19": [5.52, 3.1, 8.22], "O24": [7.91, 4.01, 8.02], "O25": [1.09, 0.52, 10.58], "O32": [10.38, 0.77, 0.92], "O33": [9.07, 2.81, 1.49], "O35": [4.8, 5.42, 6.92], "O37": [0.71, 4.8, 9.41], "O39": [10.01, 10.18, 9.8], "O43": [2.32, 2.88, 10.36], "O46": [3.82, 8.36, 5.77], "O49": [10.13, 3.95, 10.75], "O51": [10.06, 5.95, 9.07], "O55": [3.0, 9.81, 7.75], "O58": [1.93, 6.31, 2.36], "O61": [8.13, 5.08, 1.07], "O62": [6.75, 9.68, 11.37], "O63": [6.14, 8.88, 6.94], "O64": [4.24, 1.12, 7.26], "O66": [6.37, 9.84, 2.61], "O67": [0.16, 2.93, 1.72], "O68": [3.09, 4.56, 8.54], "O70": [1.56, 7.95, 6.75], "Si71": [2.54, 9.15, 6.34], "Si77": [10.73, 4.46, 9.36], "Si83": [4.68, 4.59, 8.31], "Si85": [8.58, 3.73, 0.21], "Si90": [2.45, 1.36, 10.88], "Si92": [1.84, 3.72, 9.07], "Si96": [11.33, -0.41, 11.2], "Si97": [4.25, 0.1, 8.55], "Si98": [6.82, 3.68, 9.25], "Si100": [5.32, -0.3, 10.9], "Si104": [6.86, 9.57, 8.21], "Cu111": [3.1, 9.35, 10.82]}}, {"charge": "−1", "unpaired_electrons": 0, "carriers": "on or beside the defect", "lowest_of_the_charges_tried_at_fermi_levels": "above 2.50 eV", "formation_energy_in_r2scan_ev": 4.13, "correction_included_in_hse06_ev": 0.08, "bonds_of_the_added_Cu": "O at 1.97, Si at 2.19 Å", "unpaired_electrons_tried_in_either_method": [0], "starts": {"HSE06": 1, "r²SCAN": 24}, "largest_force_ev_per_angstrom": 0.012, "relaxed_positions_of_atoms_that_moved_over_0.15_angstrom": {"N2": [7.62, 3.03, 10.47], "N4": [3.69, 0.95, 9.94], "N9": [5.66, -0.28, 9.13], "N17": [5.71, 5.08, 9.55], "N19": [5.56, 3.1, 8.19], "O24": [7.91, 4.06, 7.96], "O25": [1.12, 0.48, 10.58], "O28": [9.27, 4.39, 5.81], "O32": [10.51, 0.72, 1.01], "O33": [9.11, 2.76, 1.42], "O37": [0.68, 4.97, 9.25], "O39": [10.01, 10.22, 9.86], "O48": [5.6, 4.93, 0.96], "O49": [10.21, 3.99, 10.75], "O51": [9.96, 5.99, 9.06], "O55": [2.83, 10.05, 7.72], "O61": [8.23, 5.07, 1.12], "O63": [6.2, 8.9, 6.95], "O64": [4.19, 1.24, 7.06], "O68": [3.12, 4.5, 8.64], "O69": [1.95, 8.02, 0.78], "Si77": [10.7, 4.53, 9.32], "Si83": [4.68, 4.56, 8.31], "Si85": [8.65, 3.75, 0.2], "Si88": [6.87, 5.06, 1.94], "Si96": [11.37, -0.45, 11.22], "Si97": [4.14, 0.35, 8.43], "Si98": [6.85, 3.71, 9.21], "Si100": [4.88, -0.15, 10.74], "Cu111": [3.4, 9.0, 11.16]}}], "notes_on_the_results": {"warnings": ["HSE06 often shares a hole between two O in silica, as at five of our six sites of Al there, where spin resonance finds it on one."]}}